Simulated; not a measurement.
{"formula": "RaEuAgS3", "space_group": "C2/m", "property": "Mössbauer parameters", "of": {"nucleus": "151Eu"}, "method": {"name": "r²SCAN+rVV10", "program": "dft", "known_error": "In our tests its isomer shifts missed 26 measured ones by 1.3 mm/s on average, of a range of 14."}, "notes": ["The parameters are for atoms at rest. Velocities are for the γ ray of 21.54 keV. The coupling is eQVzz, for the ground level's tabulated quadrupole moment Q of +903 mb (Stone, IAEA, INDC(NDS)-0833, 2021).", "The isomer shift is against EuF₃, from the density at the nucleus by a straight line that is fitted to the measured shifts of 26 sites. It spreads the shifts of Eu(II) about half as widely again as they are measured. For Eu(III) it has held only in oxides and a fluoride. Beside Cl and Br, r²SCAN left that ion partly divalent, and its shift 4 mm/s too low. We haven't compared this nucleus's calculated couplings with measured ones.", "Spin–orbit coupling is left out, which can move the gradients at and beside Eu. In our tests it moved some heavy elements' by next to nothing, and Bi's in Bi₂Se₃ by over half.", "The gradients are those of the magnetic state, whose order, uneven filling of the orbitals or slight distortion can give a site a gradient or an asymmetry that the structure's symmetry forbids.", "In a metal, Eu that is really trivalent or of intermediate valence can come out too nearly divalent, with a shift that is several mm/s too low.", "The remaining notes are on the crystal's structure and ground state.", "Nearly all the compounds of Ra from which the hull is built are copies of like elements' compounds, so a missing competing phase is likelier than usual.", "r²SCAN can make the volume of a compound of divalent Eu 5% too small."], "caution": "The crystal's structure or ground state is in some doubt; see the notes after the results.", "structure": {"cell": {"a": 17.372, "b": 4.224, "c": 8.766, "beta": 104.52}, "sites": [["Ag", "4i", 0.0027, 0, 0.7], ["Ra", "4i", 0.3619, 0, 0.9332], ["Eu", "4i", 0.3363, 0, 0.4195], ["S", "2a", 0, 0, 0], ["S", "2d", 0, 0.5, 0.5], ["S", "4i", 0.1661, 0, 0.3638], ["S", "4i", 0.1664, 0, 0.7985]], "relaxed_in": "r²SCAN+rVV10", "starting_structure": "a guess, made by putting other elements into another crystal's structure, with its cell estimated from like compounds, by learned potentials and a fit to DFT's volumes"}, "values": {"sites": {"Eu": {"isomer_shift_mm_per_s": -4.1, "quadrupole_coupling_mm_per_s": null}}}, "ground_state": {"method": "r²SCAN+rVV10", "program": "dft", "energy_above_hull_meV_per_atom": 29, "magnetic_order": "ferromagnetic", "kind_of_order_is_decided_in_this_method": false}, "notes_on_the_results": {"notes": ["At Eu the calculation gives a quadrupole coupling eQVzz of −4.53 mm/s, from Vzz = −3.60 along b and η = 0.28, with Vzz in 10²¹ V/m².", "No quadrupole coupling is given as a value, since the f shell isn't half full, and this calculation can't be relied on for which of its orbitals are filled.", "No hyperfine field is given, since in our tests at Eu and Gd its contact part was 3 to 8 times the whole measured field.", "The remaining notes are on the crystal's structure and ground state.", "The magnetic order is undecided, since the lowest states are too close to rank with confidence.", "r²SCAN puts europium's filled 4f states too high, which often closes a gap, and then makes its magnetic order unreliable. In that functional the crystal's electrons nearly fill whole bands, so the real one may well be a semiconductor.", "r²SCAN+rVV10 can choose the wrong magnetic order in a metal."]}, "run_times": {"this_property": ["r²SCAN+rVV10 single point with electric field gradients, 2 runs (12 atoms, spin-polarised): 2.9 min (288 k-points) and 7.8 min (648 k-points) on 16 vCPUs (Intel Xeon)."]}}